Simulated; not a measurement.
{"formula": "La4PdSn", "space_group": "P2_1/m", "property": "Bader charges", "method": {"name": "r²SCAN, with Bader's analysis of the density", "program": "our DFT code", "known_error": "In our tests on over 100 crystals, our DFT code's and VASP's mean charges of an element differed by 0.01 e in the median, and by about 0.3 e at most, in perchlorates, where our DFT code's match a calculation with all the electrons."}, "notes": ["Sites are numbered by element in the order of the structure's list, and are given only where an element's atoms differ by 0.05 e or more.", "A Bader charge is not an oxidation state: in a salt it's usually smaller, and in an alloy it also counts how the atoms share the space.", "Our own script averages the atoms' charges, and gives any maximum of the density on a bond between two like atoms of a non-metal or metalloid to those atoms.", "Electrons between the atoms, as in an electride, count as an atom's unless the density has a maximum there.", "The values leave out spin–orbit coupling."], "caution": "The crystal's structure or ground state is in some doubt; see the notes after the results.", "structure": {"cell": {"a": 5.631, "b": 7.352, "c": 9.025, "beta": 99.44}, "sites": [["La", "2e", 0.159, 0.25, 0.042], ["La", "2e", 0.7841, 0.25, 0.631], ["La", "4f", 0.3236, 0.5261, 0.7314], ["Pd", "2e", 0.6544, 0.25, 0.9444], ["Sn", "2e", 0.2225, 0.25, 0.4134]], "relaxed_in": "r²SCAN", "starting_structure": "a calculated one from the Alexandria database"}, "values": {"mean_charges_e": {"La": 0.92, "Pd": -1.83, "Sn": -1.84}, "charges_of_unlike_sites_e": {"La1": 1.06, "La2": 0.88, "La3": 0.86}, "mean_basin_volumes_Å3": {"La": 27.7, "Pd": 33.1, "Sn": 40.6}}, "ground_state": {"method": "r²SCAN", "program": "our DFT code", "energy_above_hull_meV_per_atom": 72, "magnetic_order": "antiferromagnetic", "kind_of_order_is_decided_in_this_method": false}, "notes_on_the_results": {"notes": ["The remaining notes are on the crystal's structure and ground state.", "The magnetic order is undecided, since the lowest states are too close to rank with confidence. Only some starts reach its moments, and DFT often gives such a metal moments that the real one lacks, so this one's may not be real."]}, "run_times": {"this_property": ["Our DFT code, r²SCAN single point with Bader charges, 2 runs (12 atoms, 270 k-points, spin-polarised): 6.2 to 7.8 min each on 16 vCPUs (AMD EPYC)."]}}